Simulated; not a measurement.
{"formula": "NaAlGe", "space_group": "P4/nmm", "property": "Seebeck coefficient against doping and temperature", "of": {"carriers": "electrons"}, "method": {"name": "Boltzmann equation at a constant relaxation time, on r²SCAN's bands with spin–orbit coupling", "program": "The DFT code and BoltzTraP2 26.3.1", "known_error": "In our tests on six undoped semimetals at 300 K, it had the wrong sign in four, and missed the measured coefficients by 9 to 177 μV/K. In later tests with the DFT code on ScAs and WSi₂, whose bands overlap by over 1 eV, it had the right signs, and missed their small coefficients by up to 7 μV/K. Our only test on a doped crystal whose bands overlap by over 0.1 eV in r²SCAN was Cu₃SbSe₄, which is really a semiconductor, and there it missed measured coefficients by up to 340 μV/K."}, "notes": ["BoltzTraP2 interpolated the bands from 587 k-points that symmetry leaves distinct, and misses further points near the edges by about 7 meV.", "Each mass is that of one parabolic band with as many electrons and the same conductivity or Seebeck coefficient. Those are of the electrons alone, and count the undoped crystal's own among them.", "While one sign of carrier conducts, the coefficient depends on how the relaxation time changes with energy, and not on its length. The second set of values has scattering in proportion to the density of states, which in doped crystals missed measurements by more, nearly always falling short, and sometimes had the wrong sign. Among undoped semimetals it had the measured sign in CoSi, NbP, NbAs, TaAs and ScAs, but on r²SCAN's bands not in Fe₂VAl.", "Doping only moves the Fermi level in the static crystal's bands, which is crude at 10²¹ per cm³. Phonon drag and polarons are left out, and whether the crystal can be so doped or so heated isn't calculated."], "caution": "Some of these results are doubtful; see the notes after them.", "values": {"net_doping_per_cm3": [1e+18, 1e+19, 1e+20, 1e+21], "seebeck_coefficient_microvolt_per_K": {"300 K": [36, 35, 26, -31], "600 K": [51, 50, 38, -58], "900 K": [50, 49, 37, -79]}, "seebeck_coefficient_with_scattering_by_density_of_states_microvolt_per_K": {"300 K": [-44, -46, -60, 21], "600 K": [-54, -55, -58, 13], "900 K": [-40, -40, -41, 2]}, "seebeck_coefficient_by_axis_microvolt_per_K": {"a": {"300 K": [35, 35, 25, -30], "600 K": [51, 50, 37, -56], "900 K": [50, 49, 37, -75]}, "c": {"300 K": [63, 65, 80, -168], "600 K": [86, 88, 100, -213], "900 K": [56, 55, 48, -231]}}, "conductivity_over_relaxation_time_1e18_per_ohm_m_s": {"300 K": [38, 37, 35, 69], "600 K": [42, 42, 40, 71], "900 K": [48, 48, 46, 73]}, "conductivity_over_relaxation_time_by_axis_1e18_per_ohm_m_s": {"a": {"300 K": [56, 55, 51, 100], "600 K": [63, 62, 59, 100], "900 K": [72, 71, 68, 110]}, "c": {"300 K": [2.2, 2.1, 1.7, 1.9], "600 K": [1.8, 1.7, 1.5, 3.1], "900 K": [1.6, 1.6, 1.5, 4.5]}}, "undoped_seebeck_coefficient_microvolt_per_K": {"300 K": 36, "600 K": 51, "900 K": 50}, "undoped_seebeck_coefficient_with_scattering_by_density_of_states_microvolt_per_K": {"300 K": -44, "600 K": -54, "900 K": -40}, "undoped_seebeck_coefficient_by_axis_microvolt_per_K": {"a": {"300 K": 35, "600 K": 51, "900 K": 50}, "c": {"300 K": 63, "600 K": 86, "900 K": 56}}, "undoped_conductivity_over_relaxation_time_1e18_per_ohm_m_s": {"300 K": 38, "600 K": 42, "900 K": 48}, "undoped_conductivity_over_relaxation_time_by_axis_1e18_per_ohm_m_s": {"a": {"300 K": 56, "600 K": 63, "900 K": 72}, "c": {"300 K": 2.2, "600 K": 1.8, "900 K": 1.6}}, "undoped_carriers_of_each_sign_per_cm3": {"300 K": 1.5e+20, "600 K": 2e+20, "900 K": 2.6e+20}, "fermi_level_above_the_conduction_band_bottom_eV": {"300 K": [0.09, 0.1, 0.11, 0.48], "600 K": [0.11, 0.12, 0.14, 0.47], "900 K": [0.14, 0.14, 0.16, 0.45]}, "conductivity_mass_in_electron_masses": {"300 K": [0.21, 0.21, 0.23, 0.41], "600 K": [0.26, 0.26, 0.27, 0.4], "900 K": [0.3, 0.3, 0.31, 0.39]}, "seebeck_mass_in_electron_masses": {"300 K": [0.59, 0.58, 0.51, 1.0], "600 K": [0.49, 0.49, 0.46, 0.99], "900 K": [0.5, 0.5, 0.5, 0.98]}, "highest_power_factor_over_relaxation_time_1e10_W_per_m_K2_s": {"300 K": 6.6, "600 K": 24, "900 K": 45}, "doping_at_that_power_factor_per_cm3": {"300 K": 1e+21, "600 K": 1e+21, "900 K": 1e+21}, "seebeck_coefficient_at_that_power_factor_microvolt_per_K": {"300 K": -31, "600 K": -58, "900 K": -79}, "overlap_of_these_bands_eV": 0.15}, "structure": {"origin_choice": 2, "cell": {"a": 4.144, "c": 7.357}, "sites": [["Na", "2c", 0.25, 0.25, 0.3614], ["Al", "2a", 0.75, 0.25, 0], ["Ge", "2c", 0.25, 0.25, 0.7863]], "relaxed_in": "r²SCAN", "starting_structure": "a measured one from the Crystallography Open Database"}, "ground_state": {"method": "r²SCAN", "program": "dft", "energy_above_hull_meV_per_atom": 0, "magnetic_order": "none"}, "notes_on_the_results": {"notes": ["The undoped crystal's own electrons and holes change the coefficient by 10 μV/K or more up to 10²⁰ per cm³ at 300 K, up to 10²⁰ at 600 K and up to 10²⁰ at 900 K, and the second set's often at heavier doping and lower temperature too. Those values, of which some even have their sign reversed, hang on the overlap, and on giving electrons and holes the same relaxation time. r²SCAN can close a real gap. HSE06 gives these bands no gap.", "The bands have an overlap of 0.15 eV, against an overlap of 0.17 eV without spin–orbit coupling. A narrow gap or an overlap can change much with the method, and these results with it.", "Within 0.3 eV of their bottom, the conduction bands have minima at a point near k = (0.03, 0.03, 0.5) (one valley). Here k is in the reciprocal axes of the conventional cell. Valleys with a barrier of under 15 meV between them count as one.", "If the real crystal has a gap, even HSE06 may leave it too narrow or closed, since the structure was relaxed without one, which can move the bonds that set it.", "The undoped values hang on the overlap, and the coefficient above all on the assumption that electrons and holes have the same relaxation time. At 300, 600 and 900 K the two sets disagree even in its sign, so the bands alone don't settle it.", "The values without an axis are for grains of all orientations side by side. It can conduct under 5% as well along c as it does at best, so the coefficient there is of little use, and a few carriers of the other sign can set it.", "The highest power factor is sought among the dopings of 10¹⁷ to 10²¹ per cm³ that give the coefficient the carriers' own sign, and leave the Fermi level within 0.5 eV of the overlap. At 300, 600 and 900 K it is still rising at one of those limits. At 300, 600 and 900 K its coefficient is under 100 μV/K in size, so the carriers' own conduction of heat would leave a poor thermoelectric.", "The remaining notes are on the crystal's structure and ground state.", "The ground state's bands, in r²SCAN, touch or overlap only slightly, and that functional can close a real gap."]}, "run_times": {"this_property": ["r²SCAN+SOC single point with band energies, 4 runs (6 atoms, 392 k-points): from 12 s (bands at 110 k-points) to 27 s (bands at 253 k-points) on 16 vCPUs (Intel Xeon), summing to 67 s.", "BoltzTraP2, band interpolation and Boltzmann transport (6 atoms, 6 bands, 587 irreducible k-points): 17 s on 4 vCPUs (AMD EPYC).", "BoltzTraP2, band interpolation and search for valleys (6 atoms, 6 bands, 587 irreducible k-points): 15 s on 4 vCPUs (AMD EPYC).", "Together these used 20 vCPU-minutes."]}}